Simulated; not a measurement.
{"formula": "Rb2NbO3F", "space_group": "I4mm", "property": "lattice thermal conductivity", "of": {"temperature_K": 300}, "method": {"name": "harmonic phonons by finite displacements in r²SCAN", "program": "Our DFT code for the forces and phonopy 4.13 for the interpolation, with our own scripts for the force constants and sums", "known_error": "In our tests of r²SCAN, 11 of 136 crystals with a measured structure had an imaginary mode, and in 7 crystals whose lowest mode was at 20i to 73i cm⁻¹, VASP's lay within 9 cm⁻¹ of it."}, "notes": ["Wavevectors q are in the reciprocal axes of the conventional cell.", "The remaining notes are on the crystal's structure and ground state.", "The gap in r²SCAN is typically 20 to 30% too narrow, by our tests."], "caution": "Some of these results are doubtful; see the notes after them.", "values": {"conductivity_W_per_m_K": null}, "structure": {"cell": {"a": 3.998, "c": 14.522}, "sites": [["Rb", "2a", 0, 0, 0], ["Rb", "2a", 0, 0, 0.3095], ["Nb", "2a", 0, 0, 0.6485], ["O", "2a", 0, 0, 0.5237], ["O", "4b", 0, 0.5, 0.1634], ["F", "2a", 0, 0, 0.8042]], "relaxed_in": "r²SCAN", "starting_structure": "a calculated one, made by putting other elements into a structure from the Materials Project or the Crystallography Open Database and relaxing it with the learned potential PET-OMat"}, "ground_state": {"method": "r²SCAN", "program": "our DFT code", "energy_above_hull_meV_per_atom": 0, "magnetic_order": "none"}, "notes_on_the_results": {"notes": ["No conductivity was calculated, since the Boltzmann equation needs every phonon to be real.", "There are imaginary modes at 5 of the 10 wavevectors that were calculated. The lowest calculated mode is 92i cm⁻¹ at the zone-boundary point q = (0, 0, 1). It has 48% of its kinetic energy on Nb and 43% on O, and moves the atoms mostly perpendicular to c. O moves furthest. So the crystal would distort at 0 K, unless zero-point motion prevents it. Heat can make such a structure stable, which harmonic phonons can't show."]}, "run_times": {"this_property": ["Our DFT code, r²SCAN single point, 13 runs (7 atoms, 256 k-points): 13 to 25 s each on 4 vCPUs (Intel Xeon), summing to 4.9 min.", "Our DFT code, r²SCAN single point, 72 runs: from 8 s (14 atoms, 128 k-points) to 50 s (28 atoms, 64 k-points) on 16 vCPUs, summing to 25 min.", "Our DFT code, r²SCAN DFPT permittivity and Born charges with their ground state (7 atoms, 147 k-points, further k-points of its own for the field's response): 29 s on 4 vCPUs (Intel Xeon).", "phonopy, phonon spectrum and thermal properties from given force constants (7 atoms): 2 s on 4 vCPUs (Intel Xeon).", "phonopy, phonon density of states from given force constants (7 atoms): 3 s on 4 vCPUs (Intel Xeon).", "Together these used 7.0 vCPU-hours."]}}